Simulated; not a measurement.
{"formula": "UPd2Si2", "space_group": "I4/mmm", "property": "relaxed structure and formation energy", "method": {"name": "r²SCAN", "program": "dft", "known_error": "On compounds of Pa to Cm in our tests, with or without rVV10, it missed over 50 measured formation enthalpies by 0.07 to 0.08 eV per atom and 147 volumes by 2.2% on average."}, "notes": ["A learned potential took the relaxation's first steps, and DFT finished it. No distortion of lower symmetry was looked for, except any that an order of spins or orbitals brings, so the crystal may be unstable against one.", "The values with spin–orbit coupling rest on a further run, with no atom moved and the spins started along c. All the others leave it out. With Pa to Cm we haven't tested the coupling's effect on the formation energy, which can differ much between functionals.", "The hull is built from a list of measured and predicted phases of these elements, in the same method. Most of those were relaxed by a learned potential and then loosely by DFT, which in a few left the potential's cell as it was.", "In our tests the cohesive energies of 22 transition metals missed by 0.4 eV per atom on average, and a compound carries its elements' errors in proportion.", "In our tests the cohesive energies of Th to Cm missed by up to 1 eV per atom.", "The states at the Fermi level are averaged over about 0.1 eV.", "A partly filled 5f shell has several states in r²SCAN, and a calculation can end in one that is up to 0.1 eV per atom above the lowest, with another gap and another ranking of the magnetic orders. In our tests, r²SCAN's volumes for metals with moments on uranium ran from 4% too small to 7% too large.", "The moments on uranium are the spins alone, without the orbital moment, which opposes the spin and is usually as large or larger. The real moments on uranium, and their order, may be quite different, and in many such metals they vanish.", "Uranium has no stable isotope, so this crystal is radioactive.", "DFT can miss strong correlation in the 5f bands of uranium, so the real states at the Fermi level may be quite different.", "r²SCAN can give a metal moments that are too large, or that the real one lacks, and can choose the wrong order."], "caution": "Some of these results are doubtful; see the notes after them.", "structure": {"cell": {"a": 4.096, "c": 10.255}, "sites": [["U", "2a", 0, 0, 0], ["Pd", "4d", 0, 0.5, 0.25], ["Si", "4e", 0, 0, 0.3862]], "relaxed_in": "r²SCAN", "before_relaxation": {"source": "a calculated one from the Materials Project", "space_group": "I4/mmm", "cell": {"a": 4.088, "c": 10.302}, "sites": [["U", "2a", 0, 0, 0], ["Pd", "4d", 0, 0.5, 0.25], ["Si", "4e", 0, 0, 0.3861]]}}, "values": {"formation_energy_eV_per_atom": -0.742, "energy_above_hull_meV_per_atom": 0, "cohesive_energy_eV_per_atom": 5.34, "band_gap_eV": 0.0, "states_at_fermi_level_per_eV_per_atom": 0.66, "unenhanced_sommerfeld_coefficient_mJ_per_K2_per_mol_of_atoms": 1.55, "density_g_per_cm3": 9.79, "volume_Å3_per_atom": 17.21, "magnetic_order": "antiferromagnetic", "kind_of_order_is_decided_in_this_method": true, "net_moment_μB_per_formula_unit": 0.0, "formation_energy_with_spin_orbit_eV_per_atom": -0.739, "band_gap_with_spin_orbit_eV": 0.0, "states_at_fermi_level_with_spin_orbit_per_eV_per_atom": 0.75, "dimensions_of_bonding": 3, "is_polar": false, "nearest_neighbours_Å": {"Si–Si": 2.33, "Pd–Si": 2.48, "U–Si": 3.12}, "neighbours": {"U": "8 Si at 3.12 Å and 8 Pd at 3.28 Å", "Pd": "4 Si at 2.48 Å, 4 Pd at 2.90 Å and 4 U at 3.28 Å", "Si": "1 Si at 2.33 Å, 4 Pd at 2.48 Å and 4 U at 3.12 Å"}, "lowest_mixture_of_other_formulas": [{"formula": "UPdSi2", "space_group": "Pnma", "share_of_atoms": 0.659, "formation_energy_eV_per_atom": -0.671, "structure_is_by_analogy": true}, {"formula": "U3Pd20Si6", "space_group": "Fm-3m", "share_of_atoms": 0.341, "formation_energy_eV_per_atom": -0.7, "structure_is_from": "the Materials Project"}], "energy_above_that_mixture_meV_per_atom": -61}, "measured": ["Measured at an unlisted temperature: a = 4.089 Å and c = 10.051 Å (Marazza et al., Journal of the Less-Common Metals 53, 193, 1977; COD 1538715). The relaxed volume is 2.4% larger. Only the cell is compared, since that entry's coordinates are uncertain.", "The measured magnetic order is antiferromagnetic, k = (0, 0, 1), at 5 K, by neutron diffraction, on a single crystal (Nakada et al., arXiv:1202.0369, 2012).", "The measured ordered moment of its U atoms is 2.2 ± 0.1 μB, at 5 K, by neutron diffraction, on a single crystal (Nakada et al., arXiv:1202.0369, 2012). In U the orbital moment opposes the spin and is often the larger, so the measured moment can't be compared with a calculated spin, and any nearness of the two is chance.", "The measured Néel temperature is 132 K, into an incommensurate order, by neutron diffraction, on a single crystal (Nakada et al., arXiv:1202.0369, 2012).", "The measured direction of the moments is along c, down to 12 K, by neutron diffraction, on a single crystal (Shemirani et al., Physical Review B, 1993).", "A real order can be non-collinear, or repeat over a longer distance than any of the few arrangements that are calculated.", "An ordered moment that is measured by neutrons includes the orbital part, and in an antiferromagnet is lowered by zero-point fluctuations of the spins, while a calculated one is the spin within a sphere.", "Measured: Sommerfeld coefficient 6 mJ/(K²·mol of atoms) (ThCr2Si2 type, approximate, specific heat).", "Measured: band gap 0 eV (ThCr2Si2 type, a metal, no gap).", "Measured: volume 17.67 Å³/atom (diffraction)."], "notes_on_the_results": {"notes": ["The formation energy is relative to α-U, fcc Pd (ferromagnetic in r²SCAN, unlike the real metal; the moments lower it by about 10 meV per atom) and diamond Si.", "Learned potentials relaxed some other structures of this formula and put them higher, and DFT didn't calculate them. The nearest is in space group P4/nmm, and is estimated to lie about 60 meV per atom higher.", "The relaxed crystal is itself among the listed phases, one from the Materials Project, and the Materials Project or the COD lists a sample in its space group.", "In its magnetic order, a distortion strains the crystal by up to 0.7%, which is averaged out in the structure that is given."]}, "run_times": {"relaxation_and_ground_state": ["The learned potential PET-OMat, first guess at the structure, which DFT may not use (5 atoms): 7 s on 4 vCPUs (AMD EPYC).", "r²SCAN single point, 7 runs: from 11 s (5 atoms, 512 k-points, light settings) to 47 s (10 atoms, 256 k-points, spin-polarised, light settings) on 4 vCPUs (AMD EPYC), summing to 3.1 min.", "r²SCAN single point, 3 runs (10 atoms, spin-polarised): from 28 s (288 k-points, light settings) to 56 s (525 k-points) on 16 vCPUs (AMD EPYC), summing to 2.0 min.", "r²SCAN relaxation (5 atoms, 512 k-points, spin-polarised, 6 steps): 79 s on 4 vCPUs (AMD EPYC).", "r²SCAN relaxation, 2 runs (spin-polarised): 39 s (5 atoms, 1,125 k-points, 5 steps) and 80 s (10 atoms, 240 k-points, 7 steps) on 16 vCPUs (AMD EPYC).", "r²SCAN single point with band energies (10 atoms, 525 k-points, bands at 369 k-points, spin-polarised): 60 s on 16 vCPUs (AMD EPYC).", "r²SCAN single point with density of states (10 atoms, 135 k-points, 1,080-point k-mesh for the density of states, spin-polarised): 27 s on 16 vCPUs (AMD EPYC).", "r²SCAN+SOC single point with density of states (10 atoms, 135 k-points, 1,080-point k-mesh for the density of states): 4.6 min on 16 vCPUs (AMD EPYC).", "Together these used 3.0 vCPU-hours."]}}